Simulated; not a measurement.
{"formula": "Sc2SeO6", "space_group": "P321", "property": "band gap under pressure", "method": {"name": "r²SCAN, from cells of slightly less and more volume with the shape and atoms relaxed, at 0 K", "program": "dft", "known_error": "In our tests of r²SCAN on nine mostly stiff crystals without moments, the gap's dE/d ln V was on average 1.0 eV from the measured one and its dE/dP 7 meV per GPa, though a soft crystal's error per GPa can be many times that."}, "notes": ["The remaining notes are on the crystal's structure and ground state.", "The gap in r²SCAN is typically 20 to 30% too narrow, by our tests."], "values": {"gap_slope_with_pressure_meV_per_GPa": 17.8, "gap_slope_with_log_volume_eV": -3.11, "least_direct_gap_slope_with_log_volume_eV": -3.61, "hydrostatic_bulk_modulus_GPa": 175}, "structure": {"cell": {"a": 8.476, "c": 4.795}, "sites": [["Sc", "3e", 0.3742, 0, 0], ["Sc", "3f", 0.7096, 0, 0.5], ["Se", "1a", 0, 0, 0], ["Se", "2d", "1/3", "2/3", 0.4982], ["O", "6g", 0.0861, 0.201, 0.2087], ["O", "6g", 0.1336, 0.5844, 0.2846], ["O", "6g", 0.2268, 0.4654, 0.7129]], "relaxed_in": "r²SCAN", "starting_structure": "a guess, made by putting other elements into another crystal's structure, and relaxing or resizing it with learned potentials"}, "ground_state": {"method": "r²SCAN", "program": "dft", "energy_above_hull_meV_per_atom": 31, "band_gap_eV": 2.96, "magnetic_order": "none"}, "notes_on_the_results": {"notes": ["With 2% less and more volume (steps of 0.02 in ln V), and the shape and atoms relaxed, the pressure changes by +3.64 and −3.35 GPa, which is a bulk modulus of 175 GPa. Each 1% of volume changes a by 0.32% and c by 0.36%.", "The r²SCAN gap changes by +61 meV when squeezed and by −63 meV when stretched, so dE/d ln V is −3.11 eV and dE/dP is 17.8 meV per GPa.", "The least direct gap changes by +72 meV when squeezed and by −73 meV when stretched, so its dE/d ln V is −3.61 eV and its dE/dP is 20.7 meV per GPa."]}, "run_times": {"this_property": ["r²SCAN relaxation in a fixed cell, 5 runs (27 atoms, 180 k-points): from 21 s (2 steps) to 37 s (5 steps) on 16 vCPUs (AMD EPYC), summing to 2.3 min.", "r²SCAN single point with band energies, 3 runs (27 atoms, 36 k-points, bands at 14 k-points): 26 to 28 s each on 4 vCPUs (AMD EPYC), summing to 81 s.", "Together these used 42 vCPU-minutes."]}}